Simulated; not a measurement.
{"formula": "LaZnAsO", "space_group": "P4/nmm", "property": "dielectric response", "method": {"name": "r²SCAN perturbation theory, at 0 K", "program": "dft", "known_error": "In our tests against measurements, in r²SCAN, electronic permittivities of main-group and closed-shell compounds were typically 4% too high (65 crystals), and static ones from 20 to 40 were 16% off (20, mostly measured at room temperature)."}, "notes": ["In our tests on crystals that have gaps under 1.5 eV and no Pb or Bi, the electronic permittivity was up to 40% off.", "The indices and the reflectance, at normal incidence, hold well below the gap and above the vibrations, and the polarisability is by Clausius and Mossotti's relation. A single permittivity is a mean over directions, and the single index and the reflectance follow from the mean electronic permittivity. The principal indices are listed lowest first, and the birefringence is their spread.", "Tensors have x along a and y in the plane of a and b, and a Born tensor is that of the atom at its site's listed position, with a row for each direction of the field.", "The listed frequencies are harmonic, at Γ and transverse, with each degenerate set given once. Stability away from Γ wasn't calculated."], "caution": "Some of these results are doubtful; see the notes after them.", "structure": {"origin_choice": 2, "cell": {"a": 4.09, "c": 9.109}, "sites": [["La", "2c", 0.25, 0.25, 0.3662], ["Zn", "2a", 0.75, 0.25, 0], ["As", "2c", 0.25, 0.25, 0.8314], ["O", "2b", 0.75, 0.25, 0.5]], "relaxed_in": "r²SCAN", "starting_structure": "a calculated one from the Materials Project"}, "values": {"static_permittivity": 24.2, "electronic_permittivity": 8.84, "ionic_permittivity": 15.3, "refractive_index": 2.97, "principal_refractive_indices": [2.697, 3.102, 3.102], "birefringence": 0.406, "reflectance_below_the_gap": 0.247, "electronic_polarisability_Å3_per_formula_unit": 13.2, "static_permittivity_tensor": [[26.2, 0, 0], [0, 26.2, 0], [0, 0, 20.1]], "electronic_permittivity_tensor": [[9.62, 0, 0], [0, 9.62, 0], [0, 0, 7.27]], "born_charges_e": [{"site": "La", "mean": 4.86, "tensor": [[4.67, 0, 0], [0, 4.67, 0], [0, 0, 5.25]]}, {"site": "Zn", "mean": 1.65, "tensor": [[2.08, 0, 0], [0, 2.08, 0], [0, 0, 0.79]]}, {"site": "As", "mean": -3.02, "tensor": [[-3.5, 0, 0], [0, -3.5, 0], [0, 0, -2.06]]}, {"site": "O", "mean": -3.49, "tensor": [[-3.25, 0, 0], [0, -3.25, 0], [0, 0, -3.98]]}], "infrared_active_frequencies_cm-1": [60, 85, 148, 217, 296, 428], "permittivity_that_each_adds": [1.91, 2.34, 5.46, 0.75, 3.69, 1.19], "other_optical_frequencies_cm-1": [88, 120, 126, 179, 181, 198, 297, 426], "highest_polar_longitudinal_frequency_cm-1": 531}, "ground_state": {"method": "r²SCAN", "program": "dft", "energy_above_hull_meV_per_atom": 0, "magnetic_order": "none"}, "notes_on_the_results": {"notes": ["The k-mesh may be coarse for the vibrations. It wasn't refined further, since a small error in their forces would change the static permittivity by under 4%.", "The least direct gap is only 0.88 eV in r²SCAN, whose gaps are usually too narrow, so the electronic permittivity and the figures that follow from it may be too large. In our tests r²SCAN's ε∞ was 7% above measurement in GaAs, but 29% in Cu₂O, whose band edge has d states.", "Of the 15.3 that the ions add to the mean permittivity, 5.46 comes from the vibration at 148 cm⁻¹ (kinetic energy 57% As and 42% Zn), 3.69 from that at 296 cm⁻¹ (91% O) and 2.34 from that at 85 cm⁻¹ (46% La, 34% As and 18% Zn). The lowest vibration that adds 0.1 or more is at 60 cm⁻¹ (43% La, 36% Zn and 18% As), and adds 1.91. The polar vibrations' mean frequency, weighted by what each adds and taken over inverse squares, is 115 cm⁻¹.", "The lowest optical vibration's kinetic energy is 43% La, 36% Zn and 18% As, and the highest one's 90% O.", "The structure's symmetry forbids piezoelectricity.", "The remaining notes are on the crystal's structure and ground state.", "At its size, the gap in r²SCAN is typically 20 to 40% too narrow, by our tests, and can be under half the real one."]}, "run_times": {"this_property": ["r²SCAN DFPT Γ-point phonons, permittivity and Born charges with their ground state (8 atoms, 144 k-points, 1,152-point k-mesh for the density and further k-points of its own for the field's response): 57 s on 16 vCPUs (AMD EPYC)."]}}